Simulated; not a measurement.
{"material": "amorphous Y₀.₉Ti₀.₁O₁.₅₅ on 4H-SiC", "family": "amorphous insulators on GaN and silicon carbide", "design": {"channel": "4H-SiC", "host": "Y", "guest": "Ti", "share": 0.1, "nitrogen": 0}, "what": "one periodic stack of partly crystallised Y₀.₉Ti₀.₁O₁.₅₅ and 4H-SiC(0001), with two interfaces", "formula": "Ti4Y32C120H24O68Si120", "method": "Quenched from the melt with the learned potential PET-MAD, and partly relaxed in r²SCAN with the channel's inner planes held. The barriers use this stack's line-up, HSE06 edges for the channel, and dielectric-dependent PBE0 edges for the vibrating glass. The channel is two mirrored halves, whose backs are capped with hydrogen and face each other across a gap.", "check_against_measurements": {"summary": "Barriers for holes were compared with 18 photoemission values from three groups, mostly of simple oxides on GaN. A change of insulator within one group's values was 0.63 eV off, against 1.03 eV for predicting no change, but among the metal oxides alone it was hardly better than predicting no change. Barriers for electrons failed the same check (1.6 eV off, no better than no change), and oxynitrides, the interface's own dipole and the other properties are unchecked.", "properties": {"barrier for holes": {"bar": "missed, with an error in a change of 0.63 eV, where 0.5 was allowed and predicting no change gives 1.03", "least_change_taken_as_resolved": "0.65 eV"}}, "failed": {"barrier for electrons": "an error in a change of 1.63 eV, against a bar of 0.50 and 1.60 for predicting no change"}}, "known_limit": "Against 12 measured cases on GaN and SiC, ten of this method's conduction edges were within about 0.8 eV, as often high as low. MgO's was about 3 eV too low, and that of an oxide of Al and Ti 1.5 eV too high. So a change in the barrier for electrons between insulators was no better than predicting none.", "caveats": ["By our own rule, a cell is partly crystallised if its cations' strongest Bragg peak is over half a perfect crystal's. Glassy ones have 0.15 to 0.4 of it, and some lie between.", "The hybrid's gaps of these glasses can miss those of real films by about 2 eV either way. Silica's is 9.9 eV against a measured 8.9 (Afanas'ev and Stesmans, 2000), and MgO's barriers on GaN are 2.3 eV for holes and 0.1 for electrons, against a measured 1.2 and 2.8 (Supardan and colleagues, 2019)."], "caution": "Some of these results are doubtful; see the notes after them.", "quench_ps": 13.8, "partly_crystallised": true, "strongest_bragg_peak_of_the_cations": 0.612, "barriers_ev": {"electrons": 0.076, "holes": 2.529}, "r2scan_gap_at_one_k_point_ev": 1.791, "largest_force_left_ev_angstrom": 0.097, "structure_from_learned_potential": {"lattice_angstrom": [[9.228, 5.328, 0.0], [-9.228, 5.328, 0.0], [0.0, 0.0, 44.971]], "sites_fractional": [["Si", 0.0091, 0.4995, 0.6082], ["Si", 0.1725, 0.8347, 0.6095], ["Si", 0.0047, 0.0077, 0.6104], ["Si", 0.169, 0.3352, 0.6085], ["Si", 0.3406, 0.6702, 0.6087], ["Si", 0.3371, 0.1718, 0.6094], ["Si", 0.5054, 0.5026, 0.6105], ["Si", 0.6764, 0.8383, 0.6096], ["Si", 0.5023, 0.006, 0.611], ["Si", 0.6714, 0.3378, 0.6088], ["Si", 0.8389, 0.6649, 0.6112], ["Si", 0.8357, 0.17, 0.61], ["C", 0.1732, 0.6691, 0.5951], ["C", 0.3361, 0.0032, 0.5957], ["C", 0.1702, 0.1697, 0.5954], ["C", 0.3376, 0.5024, 0.5956], ["C", 0.5061, 0.8387, 0.5968], ["C", 0.504, 0.3366, 0.5953], ["C", 0.6732, 0.6686, 0.5962], ["C", 0.8388, 0.0049, 0.5954], ["C", 0.6684, 0.169, 0.5958], ["C", 0.8408, 0.5021, 0.5956], ["C", 0.0034, 0.8364, 0.5972], ["C", 0.0028, 0.3326, 0.5944], ["Si", 0.1678, 0.6671, 0.5532], ["Si", 0.3339, 0.0007, 0.5537], ["Si", 0.1669, 0.1669, 0.5534], ["Si", 0.3341, 0.5004, 0.5534], ["Si", 0.501, 0.8345, 0.5539], ["Si", 0.5005, 0.3339, 0.5535], ["Si", 0.6681, 0.6668, 0.5539], ["Si", 0.8344, 0.0008, 0.5536], ["Si", 0.6665, 0.1667, 0.5537], ["Si", 0.8344, 0.5005, 0.5535], ["Si", 0.0, 0.8339, 0.5542], ["Si", 0.0001, 0.3327, 0.553], ["C", 0.1667, 0.5, 0.5395], ["C", 0.3333, 0.8333, 0.5395], ["C", 0.1667, 1.0, 0.5395], ["C", 0.3333, 0.3333, 0.5395], ["C", 0.5, 0.6667, 0.5395], ["C", 0.5, 0.1667, 0.5395], ["C", 0.6667, 0.5, 0.5395], ["C", 0.8333, 0.8333, 0.5395], ["C", 0.6667, 1.0, 0.5395], ["C", 0.8333, 0.3333, 0.5395], ["C", 0.0, 0.6667, 0.5395], ["C", 0.0, 0.1667, 0.5395], ["Si", 0.1667, 0.5, 0.4974], ["Si", 0.3333, 0.8333, 0.4974], ["Si", 0.1667, 1.0, 0.4974], ["Si", 0.3333, 0.3333, 0.4974], ["Si", 0.5, 0.6667, 0.4974], ["Si", 0.5, 0.1667, 0.4974], ["Si", 0.6667, 0.5, 0.4974], ["Si", 0.8333, 0.8333, 0.4974], ["Si", 0.6667, 1.0, 0.4974], ["Si", 0.8333, 0.3333, 0.4974], ["Si", 0.0, 0.6667, 0.4974], ["Si", 0.0, 0.1667, 0.4974], ["C", 0.1667, 0.6667, 0.4834], ["C", 0.3333, 0.0, 0.4834], ["C", 0.1667, 0.1667, 0.4834], ["C", 0.3333, 0.5, 0.4834], ["C", 0.5, 0.8333, 0.4834], ["C", 0.5, 0.3333, 0.4834], ["C", 0.6667, 0.6667, 0.4834], ["C", 0.8333, 0.0, 0.4834], ["C", 0.6667, 0.1667, 0.4834], ["C", 0.8333, 0.5, 0.4834], ["C", 0.0, 0.8333, 0.4834], ["C", 0.0, 0.3333, 0.4834], ["Si", 0.1667, 0.6667, 0.4414], ["Si", 0.3333, 0.0, 0.4414], ["Si", 0.1667, 0.1667, 0.4414], ["Si", 0.3333, 0.5, 0.4414], ["Si", 0.5, 0.8333, 0.4414], ["Si", 0.5, 0.3333, 0.4414], ["Si", 0.6667, 0.6667, 0.4414], ["Si", 0.8333, 0.0, 0.4414], ["Si", 0.6667, 0.1667, 0.4414], ["Si", 0.8333, 0.5, 0.4414], ["Si", 0.0, 0.8333, 0.4414], ["Si", 0.0, 0.3333, 0.4414], ["C", 1.0, 0.5, 0.4275], ["C", 0.1667, 0.8333, 0.4275], ["C", 0.0, 0.0, 0.4275], ["C", 0.1667, 0.3333, 0.4275], ["C", 0.3333, 0.6667, 0.4275], ["C", 0.3333, 0.1667, 0.4275], ["C", 0.5, 0.5, 0.4275], ["C", 0.6667, 0.8333, 0.4275], ["C", 0.5, 1.0, 0.4275], ["C", 0.6667, 0.3333, 0.4275], ["C", 0.8333, 0.6667, 0.4275], ["C", 0.8333, 0.1667, 0.4275], ["Si", 1.0, 0.5, 0.3854], ["Si", 0.1667, 0.8333, 0.3854], ["Si", 0.0, 0.0, 0.3854], ["Si", 0.1667, 0.3333, 0.3854], ["Si", 0.3333, 0.6667, 0.3854], ["Si", 0.3333, 0.1667, 0.3854], ["Si", 0.5, 0.5, 0.3854], ["Si", 0.6667, 0.8333, 0.3854], ["Si", 0.5, 1.0, 0.3854], ["Si", 0.6667, 0.3333, 0.3854], ["Si", 0.8333, 0.6667, 0.3854], ["Si", 0.8333, 0.1667, 0.3854], ["C", 0.1667, 0.6667, 0.3714], ["C", 0.3333, 0.0, 0.3714], ["C", 0.1667, 0.1667, 0.3714], ["C", 0.3333, 0.5, 0.3714], ["C", 0.5, 0.8333, 0.3714], ["C", 0.5, 0.3333, 0.3714], ["C", 0.6667, 0.6667, 0.3714], ["C", 0.8333, 0.0, 0.3714], ["C", 0.6667, 0.1667, 0.3714], ["C", 0.8333, 0.5, 0.3714], ["C", 0.0, 0.8333, 0.3714], ["C", 0.0, 0.3333, 0.3714], ["H", 0.1667, 0.6667, 0.3476], ["H", 0.3333, 0.0, 0.3476], ["H", 0.1667, 0.1667, 0.3476], ["H", 0.3333, 0.5, 0.3476], ["H", 0.5, 0.8333, 0.3476], ["H", 0.5, 0.3333, 0.3476], ["H", 0.6667, 0.6667, 0.3476], ["H", 0.8333, 0.0, 0.3476], ["H", 0.6667, 0.1667, 0.3476], ["H", 0.8333, 0.5, 0.3476], ["H", 0.0, 0.8333, 0.3476], ["H", 0.0, 0.3333, 0.3476], ["Si", 0.9982, 0.5059, 0.9994], ["Si", 0.1706, 0.8366, 0.9992], ["Si", 0.9954, 0.9986, 0.9992], ["Si", 0.1539, 0.3288, 0.0001], ["Si", 0.3293, 0.6626, 0.9988], ["Si", 0.3289, 0.1681, 0.999], ["Si", 0.4958, 0.4985, 0.0014], ["Si", 0.6638, 0.8337, 0.9986], ["Si", 0.4975, 0.0043, 0.9993], ["Si", 0.6673, 0.334, 0.9988], ["Si", 0.8282, 0.6648, 0.0005], ["Si", 0.8272, 0.1612, 0.0], ["C", 0.1668, 0.668, 0.0135], ["C", 0.3321, 0.0028, 0.0139], ["C", 0.1611, 0.1652, 0.0135], ["C", 0.3268, 0.4964, 0.0139], ["C", 0.4967, 0.8333, 0.0123], ["C", 0.4995, 0.3329, 0.0136], ["C", 0.6634, 0.668, 0.0139], ["C", 0.8296, 0.9971, 0.014], ["C", 0.6644, 0.1669, 0.0137], ["C", 0.8306, 0.5005, 0.014], ["C", 0.999, 0.8326, 0.0128], ["C", 0.9914, 0.3337, 0.0137], ["Si", 0.1669, 0.6669, 0.0556], ["Si", 0.3332, 0.0005, 0.0557], ["Si", 0.1657, 0.1662, 0.0556], ["Si", 0.3319, 0.4993, 0.0559], ["Si", 0.4994, 0.8334, 0.0552], ["Si", 0.5001, 0.3329, 0.0557], ["Si", 0.6663, 0.6674, 0.056], ["Si", 0.8326, 0.9994, 0.0559], ["Si", 0.6663, 0.1669, 0.0558], ["Si", 0.8327, 0.4997, 0.0559], ["Si", 0.0002, 0.8335, 0.0555], ["Si", 0.9983, 0.3335, 0.0558], ["C", 0.1667, 0.5, 0.0699], ["C", 0.3333, 0.8333, 0.0699], ["C", 0.1667, 1.0, 0.0699], ["C", 0.3333, 0.3333, 0.0699], ["C", 0.5, 0.6667, 0.0699], ["C", 0.5, 0.1667, 0.0699], ["C", 0.6667, 0.5, 0.0699], ["C", 0.8333, 0.8333, 0.0699], ["C", 0.6667, 1.0, 0.0699], ["C", 0.8333, 0.3333, 0.0699], ["C", 0.0, 0.6667, 0.0699], ["C", 0.0, 0.1667, 0.0699], ["Si", 0.1667, 0.5, 0.112], ["Si", 0.3333, 0.8333, 0.112], ["Si", 0.1667, 1.0, 0.112], ["Si", 0.3333, 0.3333, 0.112], ["Si", 0.5, 0.6667, 0.112], ["Si", 0.5, 0.1667, 0.112], ["Si", 0.6667, 0.5, 0.112], ["Si", 0.8333, 0.8333, 0.112], ["Si", 0.6667, 1.0, 0.112], ["Si", 0.8333, 0.3333, 0.112], ["Si", 0.0, 0.6667, 0.112], ["Si", 0.0, 0.1667, 0.112], ["C", 0.1667, 0.6667, 0.126], ["C", 0.3333, 0.0, 0.126], ["C", 0.1667, 0.1667, 0.126], ["C", 0.3333, 0.5, 0.126], ["C", 0.5, 0.8333, 0.126], ["C", 0.5, 0.3333, 0.126], ["C", 0.6667, 0.6667, 0.126], ["C", 0.8333, 0.0, 0.126], ["C", 0.6667, 0.1667, 0.126], ["C", 0.8333, 0.5, 0.126], ["C", 0.0, 0.8333, 0.126], ["C", 0.0, 0.3333, 0.126], ["Si", 0.1667, 0.6667, 0.168], ["Si", 0.3333, 0.0, 0.168], ["Si", 0.1667, 0.1667, 0.168], ["Si", 0.3333, 0.5, 0.168], ["Si", 0.5, 0.8333, 0.168], ["Si", 0.5, 0.3333, 0.168], ["Si", 0.6667, 0.6667, 0.168], ["Si", 0.8333, 0.0, 0.168], ["Si", 0.6667, 0.1667, 0.168], ["Si", 0.8333, 0.5, 0.168], ["Si", 0.0, 0.8333, 0.168], ["Si", 0.0, 0.3333, 0.168], ["C", 1.0, 0.5, 0.1818], ["C", 0.1667, 0.8333, 0.1818], ["C", 0.0, 0.0, 0.1818], ["C", 0.1667, 0.3333, 0.1818], ["C", 0.3333, 0.6667, 0.1818], ["C", 0.3333, 0.1667, 0.1818], ["C", 0.5, 0.5, 0.1818], ["C", 0.6667, 0.8333, 0.1818], ["C", 0.5, 1.0, 0.1818], ["C", 0.6667, 0.3333, 0.1818], ["C", 0.8333, 0.6667, 0.1818], ["C", 0.8333, 0.1667, 0.1818], ["Si", 1.0, 0.5, 0.224], ["Si", 0.1667, 0.8333, 0.224], ["Si", 0.0, 0.0, 0.224], ["Si", 0.1667, 0.3333, 0.224], ["Si", 0.3333, 0.6667, 0.224], ["Si", 0.3333, 0.1667, 0.224], ["Si", 0.5, 0.5, 0.224], ["Si", 0.6667, 0.8333, 0.224], ["Si", 0.5, 1.0, 0.224], ["Si", 0.6667, 0.3333, 0.224], ["Si", 0.8333, 0.6667, 0.224], ["Si", 0.8333, 0.1667, 0.224], ["C", 0.1667, 0.6667, 0.238], ["C", 0.3333, 0.0, 0.238], ["C", 0.1667, 0.1667, 0.238], ["C", 0.3333, 0.5, 0.238], ["C", 0.5, 0.8333, 0.238], ["C", 0.5, 0.3333, 0.238], ["C", 0.6667, 0.6667, 0.238], ["C", 0.8333, 0.0, 0.238], ["C", 0.6667, 0.1667, 0.238], ["C", 0.8333, 0.5, 0.238], ["C", 0.0, 0.8333, 0.238], ["C", 0.0, 0.3333, 0.238], ["H", 0.1667, 0.6667, 0.2618], ["H", 0.3333, 0.0, 0.2618], ["H", 0.1667, 0.1667, 0.2618], ["H", 0.3333, 0.5, 0.2618], ["H", 0.5, 0.8333, 0.2618], ["H", 0.5, 0.3333, 0.2618], ["H", 0.6667, 0.6667, 0.2618], ["H", 0.8333, 0.0, 0.2618], ["H", 0.6667, 0.1667, 0.2618], ["H", 0.8333, 0.5, 0.2618], ["H", 0.0, 0.8333, 0.2618], ["H", 0.0, 0.3333, 0.2618], ["O", 0.9764, 0.9913, 0.9625], ["O", 0.9175, 0.3448, 0.8564], ["Y", 0.7341, 0.3449, 0.7468], ["O", 0.8339, 0.7872, 0.7947], ["O", 0.1511, 0.6125, 0.6935], ["O", 0.7004, 0.2764, 0.9022], ["Y", 0.4217, 0.448, 0.743], ["O", 0.4492, 0.3696, 0.911], ["Y", 0.1263, 0.5687, 0.8688], ["O", 0.5131, 0.0542, 0.8351], ["O", 0.3087, 0.4684, 0.6953], ["O", 0.6661, 0.9458, 0.9067], ["O", 0.0013, 0.1921, 0.8019], ["Y", 0.8003, 0.027, 0.6812], ["O", 0.8002, 0.0083, 0.8502], ["O", 0.5934, 0.6609, 0.7289], ["O", 0.1766, 0.8259, 0.6457], ["O", 0.4322, 0.0098, 0.8972], ["O", 0.8708, 0.5595, 0.8245], ["O", 0.3282, 0.1726, 0.9633], ["O", 0.3314, 0.6532, 0.962], ["O", 0.7138, 0.2667, 0.7019], ["O", 0.6783, 0.3317, 0.962], ["Y", 0.2688, 0.0218, 0.746], ["Y", 0.9788, 0.395, 0.8063], ["O", 0.9755, 0.3657, 0.7534], ["O", 0.0691, 0.8093, 0.7567], ["O", 0.173, 0.788, 0.852], ["O", 0.2345, 0.2081, 0.8552], ["O", 0.4906, 0.0137, 0.6477], ["Y", 0.7768, 0.454, 0.8678], ["O", 0.3433, 0.6679, 0.6469], ["Y", 0.6612, 0.0939, 0.8746], ["Y", 0.2229, 0.2275, 0.8045], ["O", 0.1373, 0.6268, 0.7936], ["O", 0.4979, 0.0148, 0.9628], ["Y", 0.3073, 0.0169, 0.8556], ["O", 0.0125, 0.0226, 0.6475], ["Ti", 0.2064, 0.5094, 0.6689], ["Y", 0.3398, 0.8453, 0.6808], ["O", 0.0292, 0.4911, 0.6443], ["O", 0.6826, 0.5828, 0.8792], ["O", 0.8515, 0.6538, 0.648], ["Y", 0.1344, 0.6352, 0.7435], ["Y", 0.6564, 0.559, 0.8092], ["Y", 0.7891, 0.9695, 0.8005], ["Y", 0.0524, 0.7734, 0.8071], ["O", 0.9955, 0.5226, 0.9629], ["Y", 0.3645, 0.6299, 0.8035], ["O", 0.835, 0.8334, 0.6988], ["O", 0.0108, 0.1919, 0.705], ["O", 0.8437, 0.8336, 0.9138], ["Ti", 0.5609, 0.1944, 0.8063], ["O", 0.1289, 0.3242, 0.9644], ["O", 0.819, 0.6574, 0.9638], ["O", 0.5604, 0.8443, 0.79], ["O", 0.3395, 0.1844, 0.6456], ["Y", 0.59, 0.6769, 0.6795], ["O", 0.9327, 0.1564, 0.9105], ["O", 0.5089, 0.5085, 0.6462], ["O", 0.5655, 0.336, 0.8321], ["O", 0.8872, 0.5646, 0.721], ["O", 0.1957, 0.4294, 0.8929], ["Y", 0.5151, 0.204, 0.6763], ["O", 0.4089, 0.4444, 0.793], ["Y", 0.5225, 0.8221, 0.7426], ["O", 0.6653, 0.8387, 0.9611], ["O", 0.4247, 0.2883, 0.7098], ["Y", 0.6859, 0.7934, 0.8744], ["Y", 0.2224, 0.225, 0.6826], ["O", 0.2218, 0.9991, 0.697], ["Y", 0.473, 0.8432, 0.9336], ["O", 0.8248, 0.0329, 0.7506], ["Ti", 0.9982, 0.2002, 0.7455], ["Y", 0.487, 0.193, 0.9318], ["Y", 0.8656, 0.4673, 0.6762], ["Y", 0.0021, 0.7295, 0.9355], ["O", 0.6931, 0.8472, 0.6455], ["O", 0.2274, 0.0208, 0.8072], ["O", 0.5602, 0.8689, 0.6942], ["Y", 0.3032, 0.4468, 0.9366], ["O", 0.4865, 0.652, 0.9063], ["O", 0.8332, 0.1723, 0.6458], ["O", 0.1801, 0.2043, 0.753], ["O", 0.8198, 0.1429, 0.9634], ["O", 0.17, 0.3414, 0.6454], ["Ti", 0.8454, 0.9919, 0.935], ["Y", 0.8809, 0.3323, 0.9347], ["O", 0.6768, 0.3485, 0.6452], ["O", 0.6704, 0.4994, 0.7635], ["Y", 0.8257, 0.7186, 0.7427], ["O", 0.3385, 0.8624, 0.7315], ["O", 0.333, 0.6074, 0.7543], ["Y", 0.0154, 0.8536, 0.673], ["O", 0.4876, 0.1748, 0.7685], ["O", 0.9668, 0.5627, 0.9013], ["O", 0.7428, 0.2558, 0.7943], ["Y", 0.6447, 0.5994, 0.9296], ["O", 0.1943, 0.4587, 0.8336], ["Y", 0.0317, 0.2196, 0.8661], ["O", 0.5342, 0.6468, 0.8387], ["O", 0.4942, 0.5025, 0.9653], ["O", 0.1798, 0.8383, 0.9629], ["Y", 0.4079, 0.4489, 0.8692]]}, "structure_after_r2scan": {"lattice_angstrom": [[9.228, 5.328, 0.0], [-9.228, 5.328, 0.0], [0.0, 0.0, 44.971]], "sites_fractional": [["Si", 0.0078, 0.4982, 0.6081], ["Si", 0.1712, 0.8332, 0.6095], ["Si", 0.0035, 0.0065, 0.6103], ["Si", 0.168, 0.3341, 0.6081], ["Si", 0.3389, 0.6684, 0.6086], ["Si", 0.3361, 0.1699, 0.6092], ["Si", 0.5038, 0.5009, 0.6105], ["Si", 0.6749, 0.8365, 0.6094], ["Si", 0.5009, 0.0039, 0.6109], ["Si", 0.6697, 0.336, 0.6088], ["Si", 0.8369, 0.663, 0.6112], ["Si", 0.8345, 0.1692, 0.6099], ["C", 0.1719, 0.668, 0.5951], ["C", 0.335, 0.0016, 0.5957], ["C", 0.1694, 0.1685, 0.5954], ["C", 0.3366, 0.5014, 0.5956], ["C", 0.5048, 0.8369, 0.5968], ["C", 0.503, 0.3353, 0.5953], ["C", 0.6716, 0.6671, 0.5963], ["C", 0.8375, 0.0037, 0.5955], ["C", 0.6672, 0.1676, 0.5959], ["C", 0.8394, 0.5005, 0.5958], ["C", 0.0021, 0.8351, 0.5974], ["C", 0.0018, 0.3316, 0.5944], ["Si", 0.1677, 0.6668, 0.5532], ["Si", 0.3338, 0.0004, 0.5537], ["Si", 0.1667, 0.1667, 0.5534], ["Si", 0.334, 0.5003, 0.5534], ["Si", 0.5007, 0.8342, 0.5539], ["Si", 0.5004, 0.3337, 0.5535], ["Si", 0.6678, 0.6665, 0.554], ["Si", 0.8343, 0.0008, 0.5536], ["Si", 0.6662, 0.1664, 0.5537], ["Si", 0.8342, 0.5001, 0.5535], ["Si", 0.9998, 0.8336, 0.5542], ["Si", 0.9999, 0.3325, 0.553], ["C", 0.1667, 0.5, 0.5395], ["C", 0.3333, 0.8333, 0.5395], ["C", 0.1667, 1.0, 0.5395], ["C", 0.3333, 0.3333, 0.5395], ["C", 0.5, 0.6667, 0.5395], ["C", 0.5, 0.1667, 0.5395], ["C", 0.6667, 0.5, 0.5395], ["C", 0.8333, 0.8333, 0.5395], ["C", 0.6667, 1.0, 0.5395], ["C", 0.8333, 0.3333, 0.5395], ["C", 0.0, 0.6667, 0.5395], ["C", 0.0, 0.1667, 0.5395], ["Si", 0.1667, 0.5, 0.4974], ["Si", 0.3333, 0.8333, 0.4974], ["Si", 0.1667, 1.0, 0.4974], ["Si", 0.3333, 0.3333, 0.4974], ["Si", 0.5, 0.6667, 0.4974], ["Si", 0.5, 0.1667, 0.4974], ["Si", 0.6667, 0.5, 0.4974], ["Si", 0.8333, 0.8333, 0.4974], ["Si", 0.6667, 1.0, 0.4974], ["Si", 0.8333, 0.3333, 0.4974], ["Si", 0.0, 0.6667, 0.4974], ["Si", 0.0, 0.1667, 0.4974], ["C", 0.1667, 0.6667, 0.4834], ["C", 0.3333, 0.0, 0.4834], ["C", 0.1667, 0.1667, 0.4834], ["C", 0.3333, 0.5, 0.4834], ["C", 0.5, 0.8333, 0.4834], ["C", 0.5, 0.3333, 0.4834], ["C", 0.6667, 0.6667, 0.4834], ["C", 0.8333, 0.0, 0.4834], ["C", 0.6667, 0.1667, 0.4834], ["C", 0.8333, 0.5, 0.4834], ["C", 0.0, 0.8333, 0.4834], ["C", 0.0, 0.3333, 0.4834], ["Si", 0.1667, 0.6667, 0.4414], ["Si", 0.3333, 0.0, 0.4414], ["Si", 0.1667, 0.1667, 0.4414], ["Si", 0.3333, 0.5, 0.4414], ["Si", 0.5, 0.8333, 0.4414], ["Si", 0.5, 0.3333, 0.4414], ["Si", 0.6667, 0.6667, 0.4414], ["Si", 0.8333, 0.0, 0.4414], ["Si", 0.6667, 0.1667, 0.4414], ["Si", 0.8333, 0.5, 0.4414], ["Si", 0.0, 0.8333, 0.4414], ["Si", 0.0, 0.3333, 0.4414], ["C", 1.0, 0.5, 0.4275], ["C", 0.1667, 0.8333, 0.4275], ["C", 0.0, 0.0, 0.4275], ["C", 0.1667, 0.3333, 0.4275], ["C", 0.3333, 0.6667, 0.4275], ["C", 0.3333, 0.1667, 0.4275], ["C", 0.5, 0.5, 0.4275], ["C", 0.6667, 0.8333, 0.4275], ["C", 0.5, 1.0, 0.4275], ["C", 0.6667, 0.3333, 0.4275], ["C", 0.8333, 0.6667, 0.4275], ["C", 0.8333, 0.1667, 0.4275], ["Si", 1.0, 0.5, 0.3854], ["Si", 0.1667, 0.8333, 0.3854], ["Si", 0.0, 0.0, 0.3854], ["Si", 0.1667, 0.3333, 0.3854], ["Si", 0.3333, 0.6667, 0.3854], ["Si", 0.3333, 0.1667, 0.3854], ["Si", 0.5, 0.5, 0.3854], ["Si", 0.6667, 0.8333, 0.3854], ["Si", 0.5, 1.0, 0.3854], ["Si", 0.6667, 0.3333, 0.3854], ["Si", 0.8333, 0.6667, 0.3854], ["Si", 0.8333, 0.1667, 0.3854], ["C", 0.1667, 0.6667, 0.3714], ["C", 0.3333, 0.0, 0.3714], ["C", 0.1667, 0.1667, 0.3714], ["C", 0.3333, 0.5, 0.3714], ["C", 0.5, 0.8333, 0.3714], ["C", 0.5, 0.3333, 0.3714], ["C", 0.6667, 0.6667, 0.3714], ["C", 0.8333, 0.0, 0.3714], ["C", 0.6667, 0.1667, 0.3714], ["C", 0.8333, 0.5, 0.3714], ["C", 0.0, 0.8333, 0.3714], ["C", 0.0, 0.3333, 0.3714], ["H", 0.1667, 0.6667, 0.3476], ["H", 0.3333, 0.0, 0.3476], ["H", 0.1667, 0.1667, 0.3476], ["H", 0.3333, 0.5, 0.3476], ["H", 0.5, 0.8333, 0.3476], ["H", 0.5, 0.3333, 0.3476], ["H", 0.6667, 0.6667, 0.3476], ["H", 0.8333, 0.0, 0.3476], ["H", 0.6667, 0.1667, 0.3476], ["H", 0.8333, 0.5, 0.3476], ["H", 0.0, 0.8333, 0.3476], ["H", 0.0, 0.3333, 0.3476], ["Si", 0.9969, 0.5035, 0.9998], ["Si", 0.1696, 0.8353, 0.9995], ["Si", 0.995, 0.9978, 0.9995], ["Si", 0.153, 0.3276, 0.0003], ["Si", 0.3278, 0.6596, 0.9989], ["Si", 0.3287, 0.1681, 0.9991], ["Si", 0.4958, 0.4974, 0.0016], ["Si", 0.6636, 0.8324, 0.9991], ["Si", 0.4964, 0.0024, 0.9995], ["Si", 0.6664, 0.3326, 0.9989], ["Si", 0.828, 0.6637, 0.0008], ["Si", 0.8262, 0.1594, 0.0002], ["C", 0.1659, 0.6664, 0.0135], ["C", 0.3314, 0.0021, 0.0138], ["C", 0.1607, 0.1643, 0.0135], ["C", 0.3265, 0.4946, 0.014], ["C", 0.4957, 0.8316, 0.0122], ["C", 0.4992, 0.3321, 0.0137], ["C", 0.6632, 0.6668, 0.014], ["C", 0.8293, 0.9962, 0.0141], ["C", 0.6636, 0.1654, 0.0137], ["C", 0.8299, 0.4992, 0.0141], ["C", 0.9984, 0.8319, 0.0129], ["C", 0.9907, 0.3321, 0.0138], ["Si", 0.1667, 0.6665, 0.0556], ["Si", 0.333, 0.0005, 0.0557], ["Si", 0.1656, 0.166, 0.0556], ["Si", 0.3317, 0.4988, 0.0559], ["Si", 0.4991, 0.833, 0.0552], ["Si", 0.5001, 0.3327, 0.0557], ["Si", 0.6663, 0.6671, 0.056], ["Si", 0.8325, 0.9992, 0.056], ["Si", 0.6661, 0.1666, 0.0557], ["Si", 0.8325, 0.4994, 0.0559], ["Si", 0.0001, 0.8333, 0.0555], ["Si", 0.9979, 0.3332, 0.0558], ["C", 0.1667, 0.5, 0.0699], ["C", 0.3333, 0.8333, 0.0699], ["C", 0.1667, 1.0, 0.0699], ["C", 0.3333, 0.3333, 0.0699], ["C", 0.5, 0.6667, 0.0699], ["C", 0.5, 0.1667, 0.0699], ["C", 0.6667, 0.5, 0.0699], ["C", 0.8333, 0.8333, 0.0699], ["C", 0.6667, 1.0, 0.0699], ["C", 0.8333, 0.3333, 0.0699], ["C", 0.0, 0.6667, 0.0699], ["C", 0.0, 0.1667, 0.0699], ["Si", 0.1667, 0.5, 0.112], ["Si", 0.3333, 0.8333, 0.112], ["Si", 0.1667, 1.0, 0.112], ["Si", 0.3333, 0.3333, 0.112], ["Si", 0.5, 0.6667, 0.112], ["Si", 0.5, 0.1667, 0.112], ["Si", 0.6667, 0.5, 0.112], ["Si", 0.8333, 0.8333, 0.112], ["Si", 0.6667, 1.0, 0.112], ["Si", 0.8333, 0.3333, 0.112], ["Si", 0.0, 0.6667, 0.112], ["Si", 0.0, 0.1667, 0.112], ["C", 0.1667, 0.6667, 0.126], ["C", 0.3333, 0.0, 0.126], ["C", 0.1667, 0.1667, 0.126], ["C", 0.3333, 0.5, 0.126], ["C", 0.5, 0.8333, 0.126], ["C", 0.5, 0.3333, 0.126], ["C", 0.6667, 0.6667, 0.126], ["C", 0.8333, 0.0, 0.126], ["C", 0.6667, 0.1667, 0.126], ["C", 0.8333, 0.5, 0.126], ["C", 0.0, 0.8333, 0.126], ["C", 0.0, 0.3333, 0.126], ["Si", 0.1667, 0.6667, 0.168], ["Si", 0.3333, 0.0, 0.168], ["Si", 0.1667, 0.1667, 0.168], ["Si", 0.3333, 0.5, 0.168], ["Si", 0.5, 0.8333, 0.168], ["Si", 0.5, 0.3333, 0.168], ["Si", 0.6667, 0.6667, 0.168], ["Si", 0.8333, 0.0, 0.168], ["Si", 0.6667, 0.1667, 0.168], ["Si", 0.8333, 0.5, 0.168], ["Si", 0.0, 0.8333, 0.168], ["Si", 0.0, 0.3333, 0.168], ["C", 1.0, 0.5, 0.1818], ["C", 0.1667, 0.8333, 0.1818], ["C", 0.0, 0.0, 0.1818], ["C", 0.1667, 0.3333, 0.1818], ["C", 0.3333, 0.6667, 0.1818], ["C", 0.3333, 0.1667, 0.1818], ["C", 0.5, 0.5, 0.1818], ["C", 0.6667, 0.8333, 0.1818], ["C", 0.5, 1.0, 0.1818], ["C", 0.6667, 0.3333, 0.1818], ["C", 0.8333, 0.6667, 0.1818], ["C", 0.8333, 0.1667, 0.1818], ["Si", 1.0, 0.5, 0.224], ["Si", 0.1667, 0.8333, 0.224], ["Si", 0.0, 0.0, 0.224], ["Si", 0.1667, 0.3333, 0.224], ["Si", 0.3333, 0.6667, 0.224], ["Si", 0.3333, 0.1667, 0.224], ["Si", 0.5, 0.5, 0.224], ["Si", 0.6667, 0.8333, 0.224], ["Si", 0.5, 1.0, 0.224], ["Si", 0.6667, 0.3333, 0.224], ["Si", 0.8333, 0.6667, 0.224], ["Si", 0.8333, 0.1667, 0.224], ["C", 0.1667, 0.6667, 0.238], ["C", 0.3333, 0.0, 0.238], ["C", 0.1667, 0.1667, 0.238], ["C", 0.3333, 0.5, 0.238], ["C", 0.5, 0.8333, 0.238], ["C", 0.5, 0.3333, 0.238], ["C", 0.6667, 0.6667, 0.238], ["C", 0.8333, 0.0, 0.238], ["C", 0.6667, 0.1667, 0.238], ["C", 0.8333, 0.5, 0.238], ["C", 0.0, 0.8333, 0.238], ["C", 0.0, 0.3333, 0.238], ["H", 0.1667, 0.6667, 0.2618], ["H", 0.3333, 0.0, 0.2618], ["H", 0.1667, 0.1667, 0.2618], ["H", 0.3333, 0.5, 0.2618], ["H", 0.5, 0.8333, 0.2618], ["H", 0.5, 0.3333, 0.2618], ["H", 0.6667, 0.6667, 0.2618], ["H", 0.8333, 0.0, 0.2618], ["H", 0.6667, 0.1667, 0.2618], ["H", 0.8333, 0.5, 0.2618], ["H", 0.0, 0.8333, 0.2618], ["H", 0.0, 0.3333, 0.2618], ["O", 0.976, 0.992, 0.9628], ["O", 0.9243, 0.3479, 0.8562], ["Y", 0.7326, 0.3407, 0.7468], ["O", 0.8313, 0.7818, 0.7943], ["O", 0.1485, 0.6092, 0.6936], ["O", 0.7003, 0.2696, 0.9018], ["Y", 0.4182, 0.4416, 0.7425], ["O", 0.4508, 0.3626, 0.9111], ["Y", 0.1316, 0.5628, 0.8697], ["O", 0.5075, 0.049, 0.8349], ["O", 0.3034, 0.4634, 0.6953], ["O", 0.6622, 0.9397, 0.9071], ["O", 0.001, 0.1867, 0.808], ["Y", 0.7959, 0.0224, 0.6799], ["O", 0.7912, 0.9991, 0.8506], ["O", 0.5897, 0.6543, 0.7287], ["O", 0.1744, 0.8243, 0.6458], ["O", 0.4267, 0.003, 0.8969], ["O", 0.8652, 0.5536, 0.824], ["O", 0.3298, 0.1787, 0.9633], ["O", 0.329, 0.6457, 0.9621], ["O", 0.7102, 0.2598, 0.7023], ["O", 0.677, 0.3301, 0.962], ["Y", 0.2636, 0.0133, 0.746], ["Y", 0.9784, 0.3904, 0.8068], ["O", 0.9761, 0.361, 0.7537], ["O", 0.0653, 0.8016, 0.7567], ["O", 0.1669, 0.7804, 0.8523], ["O", 0.2325, 0.1992, 0.8555], ["O", 0.489, 0.0093, 0.6477], ["Y", 0.78, 0.4498, 0.868], ["O", 0.3407, 0.6654, 0.6469], ["Y", 0.6526, 0.0831, 0.8752], ["Y", 0.2221, 0.223, 0.8051], ["O", 0.134, 0.6209, 0.7934], ["O", 0.4959, 0.0102, 0.9628], ["Y", 0.3016, 0.0106, 0.8559], ["O", 0.0104, 0.0208, 0.6476], ["Ti", 0.2033, 0.5056, 0.6685], ["Y", 0.3355, 0.84, 0.6803], ["O", 0.028, 0.4912, 0.6443], ["O", 0.6852, 0.5771, 0.88], ["O", 0.8473, 0.6502, 0.6482], ["Y", 0.1324, 0.6303, 0.7434], ["Y", 0.654, 0.5539, 0.809], ["Y", 0.7882, 0.9642, 0.801], ["Y", 0.0485, 0.7659, 0.8073], ["O", 0.9931, 0.5178, 0.963], ["Y", 0.3642, 0.6237, 0.8033], ["O", 0.832, 0.8294, 0.6989], ["O", 0.0076, 0.1871, 0.7036], ["O", 0.8412, 0.8293, 0.914], ["Ti", 0.5577, 0.1902, 0.8064], ["O", 0.1265, 0.323, 0.9646], ["O", 0.8203, 0.656, 0.964], ["O", 0.5603, 0.8367, 0.7895], ["O", 0.3376, 0.1793, 0.6455], ["Y", 0.5891, 0.6735, 0.679], ["O", 0.93, 0.1507, 0.9101], ["O", 0.5053, 0.5044, 0.6463], ["O", 0.5611, 0.3311, 0.8317], ["O", 0.8815, 0.5569, 0.7208], ["O", 0.1984, 0.421, 0.8928], ["Y", 0.5125, 0.1987, 0.676], ["O", 0.4068, 0.44, 0.7924], ["Y", 0.5172, 0.8138, 0.7422], ["O", 0.6654, 0.8364, 0.9615], ["O", 0.4208, 0.2839, 0.7091], ["Y", 0.6829, 0.786, 0.8755], ["Y", 0.2202, 0.2216, 0.6812], ["O", 0.2172, 0.9947, 0.6973], ["Y", 0.4727, 0.8344, 0.9349], ["O", 0.8305, 0.0349, 0.752], ["Ti", 0.9984, 0.1989, 0.7438], ["Y", 0.4868, 0.1865, 0.9326], ["Y", 0.862, 0.4609, 0.6758], ["Y", 0.0027, 0.7147, 0.9365], ["O", 0.6918, 0.8436, 0.6454], ["O", 0.2212, 0.013, 0.8074], ["O", 0.5573, 0.8638, 0.6943], ["Y", 0.3029, 0.4334, 0.937], ["O", 0.4862, 0.645, 0.9066], ["O", 0.8316, 0.173, 0.6458], ["O", 0.1735, 0.2017, 0.7539], ["O", 0.8174, 0.1391, 0.9635], ["O", 0.1687, 0.3397, 0.6451], ["Ti", 0.8436, 0.9869, 0.9355], ["Y", 0.883, 0.3259, 0.9348], ["O", 0.6739, 0.3448, 0.6454], ["O", 0.6677, 0.4943, 0.7631], ["Y", 0.8222, 0.7129, 0.7425], ["O", 0.3352, 0.8574, 0.7314], ["O", 0.3292, 0.6015, 0.7541], ["Y", 0.0117, 0.8501, 0.6725], ["O", 0.4821, 0.1694, 0.7688], ["O", 0.9688, 0.5523, 0.9015], ["O", 0.7409, 0.253, 0.7947], ["Y", 0.6464, 0.5937, 0.9302], ["O", 0.1979, 0.4571, 0.8336], ["Y", 0.0274, 0.211, 0.8651], ["O", 0.5332, 0.6387, 0.839], ["O", 0.4952, 0.5012, 0.9654], ["O", 0.1785, 0.8364, 0.963], ["Y", 0.4076, 0.4407, 0.87]]}, "definitions": "The barrier for holes is the channel's valence edge less the insulator's, and that for electrons is the insulator's conduction edge less the channel's. By our own rule, the glass's valence edge passes over one filled level for every 20 anions, which in oxides usually puts it 0.2 to 0.7 eV under the highest, and with nitrogen can put it further. Its conduction edge passes over up to as many empty levels that are spread over fewer than ten atoms.", "notes_on_the_results": {"caveats": ["Half or more of this design's stacks partly crystallised, so its mean barriers aren't those of a wholly amorphous insulator."]}, "run_times": ["r²SCAN and HSE06 on the channel's crystal (8 atoms): 8 s on 16 vCPUs (Intel Xeon).", "melt, quench and vibrations of the glass with PET-MAD, 6 runs (102 atoms): 833 to 969 s each on 4 vCPUs (Intel Xeon).", "r²SCAN relaxation of the glass in the DFT code, 6 runs (102 atoms): 126 to 508 s each on 16 vCPUs (AMD EPYC, Intel Xeon).", "levels of the glass in the DFT code, once with HSE06 and twice with dielectric-dependent PBE0, 6 runs (102 atoms): 222 to 388 s each on 16 vCPUs (AMD EPYC, Intel Xeon).", "melt and quench of the insulator on the channel with PET-MAD, 10 runs (272 atoms): 815 to 1,704 s each on 16 vCPUs (AMD EPYC, Intel Xeon).", "r²SCAN relaxation of the stack in the DFT code, 10 runs (368 atoms): 173 to 421 s each on 16 vCPUs (AMD EPYC, Intel Xeon)."]}